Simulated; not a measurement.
{"formula": "ScAs", "space_group": "Fm-3m", "property": "core-level binding energy in X-ray photoemission", "of": {"line": "Sc 2p3/2"}, "method": {"name": "HSE06 without the valence electrons' spin–orbit coupling, with a core electron lifted to the Fermi level on one atom in a supercell of 32 atoms, and the valence electrons relaxed (ΔSCF)", "program": "dft", "known_error": "In our tests without moments, this calculation in HSE06 missed 25 measured lines of B to Ti by 0.45 eV on average, mostly on the low side."}, "notes": ["The energies are the calculation's own, with no measured line to set their scale. In the supercell, the DFT code's search for a lower state of the electrons was off. Satellites, vibrations and surfaces are left out."], "caution": "Some of these results are doubtful; see the notes after them.", "values": {"binding_energy_from_the_fermi_level_eV": 399.34, "counted_from": "the Fermi level"}, "structure": {"cell": {"a": 5.475}, "sites": [["Sc", "4a", 0, 0, 0], ["As", "4b", 0.5, 0.5, 0.5]], "relaxed_in": "r²SCAN", "starting_structure": "a measured one from the Crystallography Open Database"}, "ground_state": {"method": "r²SCAN", "program": "dft", "energy_above_hull_meV_per_atom": 0, "magnetic_order": "none"}, "notes_on_the_results": {"notes": ["The crystal has few states at the Fermi level, so the lifted electron may raise that level in the supercell, and the energy with it. In r²SCAN such crystals' lines lay up to 0.8 eV above those with the electron taken out.", "The same calculation in plain r²SCAN gives 401.61 eV. Part of that difference is the core's own, and alike in all of the element's crystals.", "The energies include +0.13 eV, by which a finer search of the k-points moves their zero in the ground state's own functional."]}, "run_times": {"this_property": ["HSE06 single point (2 atoms, 8×8×8 k-mesh): 8 s on 16 vCPUs (AMD EPYC).", "HSE06 ΔSCF core-level binding energy from a ground state and a spin-polarised core-hole run (32 atoms, 32 k-points): 10 min on 16 vCPUs (AMD EPYC).", "r²SCAN single point (2 atoms, 8×8×8 k-mesh): 2 s on 4 vCPUs (AMD EPYC).", "r²SCAN ΔSCF core-level binding energy from a ground state and a spin-polarised core-hole run (32 atoms, 32 k-points): 23 s on 16 vCPUs (AMD EPYC).", "Together these used 2.9 vCPU-hours."]}}